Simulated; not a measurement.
{"formula": "C12H12CoS", "space_group": "C2", "property": "band gap", "method": {"name": "HSE06, without phonons or spin–orbit coupling, but for the values that name the coupling", "program": "dft", "known_error": ""}, "notes": ["If this gap lies between the filled and the empty d levels of Co, HSE06 may overstate it, since in pyrite it sets such levels over 1 eV farther apart than GW does (Zhang and Jiang, 2021, Front. Chem. 9, 747972).", "HSE06's band edges were sought on its k-mesh, at points where the ground state's bands lie at or near their edges, and where its own levels pointed to a narrower gap. So a place that symmetry doesn't fix is usually taken from those bands, and is only rough.", "Coordinates of k are in the reciprocal axes of the conventional cell."], "caution": "The crystal's structure or ground state is in some doubt; see the notes after the results.", "structure": {"cell": {"a": 16.282, "b": 5.898, "c": 11.694, "beta": 117.72}, "sites": [["Co", "4c", 0.0453, 0.0092, 0.4432], ["C", "4c", 0.041, 0.1405, 0.2792], ["C", "4c", 0.0524, 0.3199, 0.3673], ["C", "4c", 0.0643, 0.6595, 0.9221], ["C", "4c", 0.1175, 0.9872, 0.3385], ["C", "4c", 0.1344, 0.275, 0.4835], ["C", "4c", 0.1743, 0.0701, 0.4656], ["C", "4c", 0.1845, 0.9385, 0.7491], ["C", "4c", 0.1899, 0.1536, 0.802], ["C", "4c", 0.1503, 0.5829, 0.0383], ["C", "4c", 0.1559, 0.3711, 0.0943], ["C", "4c", 0.2625, 0.7984, 0.8013], ["C", "4c", 0.2714, 0.223, 0.9075], ["H", "4c", 0.0176, 0.1212, 0.8155], ["H", "4c", 0.0062, 0.4614, 0.3513], ["H", "4c", 0.0078, 0.5378, 0.8938], ["H", "4c", 0.0402, 0.8218, -0.0596], ["H", "4c", 0.1286, 0.8344, 0.2965], ["H", "4c", 0.0775, 0.6858, 0.8396], ["H", "4c", 0.1306, 0.2662, 0.76], ["H", "4c", 0.0959, 0.2595, 0.0553], ["H", "4c", 0.1609, 0.376, 0.5703], ["H", "4c", 0.2354, 0.9874, 0.5387], ["H", "4c", 0.2592, 0.6322, 0.7598], ["H", "4c", 0.2743, 0.3886, 0.9499], ["S", "4c", 0.083, 0.8204, 0.6196]], "relaxed_in": "r²SCAN+rVV10", "starting_structure": "a measured one from the Crystallography Open Database"}, "values": {"band_gap_eV": 2.18, "gap_type": "indirect", "valence_top_at": "zone-boundary point k = (0.5, 0.5, 0)", "conduction_bottom_at": "Γ", "least_direct_gap_eV": 2.26, "least_direct_gap_at": "near k = (0, 0.33, 0)", "band_gap_with_spin_orbit_eV": 2.17}, "ground_state": {"method": "r²SCAN+rVV10", "program": "dft", "energy_above_hull_meV_per_atom": 180, "band_gap_eV": 1.32, "magnetic_order": "none"}, "notes_on_the_results": {"notes": ["The gap with spin–orbit coupling is HSE06's, less the 0.01 eV that the coupling takes from the gap in r²SCAN on this structure.", "The remaining notes are on the crystal's structure and ground state.", "The crystal's relaxation moved far from the starting structure.", "Its volume ends 6% smaller and its cell's a ends 6% shorter than in the measured structure from which it began. The calculation leaves out thermal and zero-point expansion."]}, "run_times": {"this_property": ["HSE06 single point with band energies (52 atoms, 36 k-points, bands at 3 k-points): 79 s on 32 vCPUs (Intel Xeon).", "r²SCAN single point, 2 runs (52 atoms): 18 s (24 k-points) and 40 s (100 k-points) on 16 vCPUs (Intel Xeon).", "r²SCAN single point with band energies, 2 runs (52 atoms, 24 k-points): 42 s (bands at 55 k-points) and 44 s (bands at 62 k-points) on 16 vCPUs (Intel Xeon).", "r²SCAN+SOC single point with band energies (52 atoms, 24 k-points, with a search for the band edges over many further k-points): 1.8 min on 16 vCPUs (Intel Xeon).", "Together these used 1.8 vCPU-hours.", "Of these, the runs added for a study of the band edges with spin–orbit coupling (methods run: r²SCAN, r²SCAN+SOC) used 66 vCPU-minutes.", "A calculation may also rest on runs that weren't added for it."]}}